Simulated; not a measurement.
{"formula": "VPd4Al", "space_group": "P4/mmm", "property": "magnetic ground state among collinear orders", "method": {"name": "r²SCAN", "program": "dft", "known_error": "On metals of V to Ni other than oxides and halides in our tests, it told rightly whether a magnet has a net moment or is an antiferromagnet in 82 of 96, made strong magnets' net moments 14% too large on average, and gave moments to 13 of 22 that have no magnetic order. Its competing phases and elements may have used any of our builds. Put on one zero, their energies agreed within 0.13 meV per atom in nine of ten, but about one magnetic run in fifty ended in another state."}, "notes": ["The moments are spins alone, and a site's is that within a sphere whose radius is about 0.4 of its atom's shortest bond.", "Plain r²SCAN's moments in the antiferromagnetic metals that we tested were about right where the measured ones are large, but 1 to 2 μB too high where those are about 2 μB or less. Plain r²SCAN also gives moments, small or large, to many metals that have no magnetic order."], "caution": "Some of these results are doubtful; see the notes after them.", "values": {"magnetic_order": "antiferromagnetic", "kind_of_order_is_decided_in_this_method": true, "net_moment_μB_per_formula_unit": 0.0, "site_moments_μB": {"V": [1.72, -1.72]}, "list_of_orders": [{"order": "the ground state's order (spins opposed in half of the V–V pairs at 2.84 Å, all at 4.01 Å and all at 10.81 Å)", "energy_meV_per_magnetic_atom": -44}, {"order": "spins opposed in half of the V–V pairs at 2.84 Å, all at 4.01 Å and half at 10.81 Å", "energy_meV_per_magnetic_atom": -36}, {"order": "spins opposed in half of the V–V pairs at 2.84 Å, all at 4.01 Å and none at 10.81 Å", "energy_meV_per_magnetic_atom": -31}, {"order": "spins opposed in 1/4 of the V–V pairs at 2.84 Å, half at 4.01 Å and all at 10.81 Å", "energy_meV_per_magnetic_atom": -9.3}, {"order": "parallel spins", "energy_meV_per_magnetic_atom": 0}, {"order": "spins opposed in all of the V–V pairs at 2.84 Å, none at 4.01 Å and all at 10.81 Å", "energy_meV_per_magnetic_atom": 17.1}]}, "structure": {"cell": {"a": 2.822, "c": 10.916}, "sites": [["V", "1a", 0, 0, 0], ["Pd", "2g", 0, 0, 0.3521], ["Pd", "2h", 0.5, 0.5, 0.1633], ["Al", "1d", 0.5, 0.5, 0.5]], "relaxed_in": "r²SCAN", "starting_structure": "a calculated one from the Alexandria database"}, "ground_state": {"method": "r²SCAN", "program": "dft", "energy_above_hull_meV_per_atom": 47}, "notes_on_the_results": {"notes": ["By their coarse meshes of k-points, the list's energies can be several meV off.", "Spins are opposed in half of the V–V pairs at 2.82 Å and in all at 3.99 Å. The spins form alternating (101) layers, 2.7 Å apart.", "This is the lowest state found from ten collinear starts. The list's distances and energies, per V, are from rougher runs with fewer k-points, on the structure relaxed from parallel spins. With the two compared states relaxed and with the full k-points, this state lies 53 meV per V below parallel spins. The list leaves out further states, from −1.2 up.", "In its magnetic order, a distortion strains the crystal by up to 0.3%, which is averaged out in the structure that is given."]}}